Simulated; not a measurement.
{"formula": "Fe2RhAl3", "space_group": "P4/mmm", "property": "magnetic ground state among collinear orders", "method": {"name": "r²SCAN", "program": "dft", "known_error": "On metals of V to Ni other than oxides and halides in our tests, it told rightly whether a magnet has a net moment or is an antiferromagnet in 82 of 96, made strong magnets' net moments 14% too large on average, and gave moments to 13 of 22 that have no magnetic order. Its competing phases and elements may have used one too. Put on one zero, their energies agreed within 0.13 meV per atom in nine of ten, but about one magnetic run in fifty ended in another state."}, "notes": ["The moments are spins alone, and a site's is that within a sphere whose radius is about 0.4 of its atom's shortest bond.", "r²SCAN puts the magnetic metals Cr, Fe and Co too low in energy beside many of their compounds, so one that has been made can seem unstable, most of all where that element is among its competing phases.", "Plain r²SCAN's moments in the antiferromagnetic metals that we tested were about right where the measured ones are large, but 1 to 2 μB too high where those are about 2 μB or less. Plain r²SCAN also gives moments, small or large, to many metals that have no magnetic order."], "caution": "Some of these results are doubtful; see the notes after them.", "values": {"magnetic_order": "antiferromagnetic", "kind_of_order_is_decided_in_this_method": true, "net_moment_μB_per_formula_unit": 0.0, "site_moments_μB": {"Fe": [2.26, -2.26]}, "list_of_orders": [{"order": "the ground state's order (spins opposed in half of the Fe–Fe pairs at 2.90 Å, all at 3.03 Å and none at 6.10 Å)", "energy_meV_per_magnetic_atom": -66}, {"order": "spins opposed in half of the Fe–Fe pairs at 2.90 Å, all at 3.03 Å and all at 6.10 Å", "energy_meV_per_magnetic_atom": -63}, {"order": "spins opposed in none of the Fe–Fe pairs at 2.90 Å, all at 3.03 Å and all at 6.10 Å", "energy_meV_per_magnetic_atom": -30}, {"order": "spins opposed in half of the Fe–Fe pairs at 2.90 Å, none at 3.03 Å and all at 6.10 Å", "energy_meV_per_magnetic_atom": -17.5}, {"order": "spins opposed in all of the Fe–Fe pairs at 2.90 Å, none at 3.03 Å and all at 6.10 Å", "energy_meV_per_magnetic_atom": -3.6}, {"order": "parallel spins", "energy_meV_per_magnetic_atom": 0}]}, "structure": {"cell": {"a": 2.903, "c": 9.123}, "sites": [["Fe", "2g", 0, 0, 0.3341], ["Rh", "1a", 0, 0, 0], ["Al", "1d", 0.5, 0.5, 0.5], ["Al", "2h", 0.5, 0.5, 0.1683]], "relaxed_in": "r²SCAN", "starting_structure": "a calculated one from the Open Quantum Materials Database"}, "ground_state": {"method": "r²SCAN", "program": "dft", "energy_above_hull_meV_per_atom": 47}, "notes_on_the_results": {"notes": ["By their coarse meshes of k-points, the list's energies can be several meV off.", "Spins are opposed in half of the Fe–Fe pairs at 2.90 Å and in all at 3.03 Å. The spins form (101) layers 0.9 to 1.8 Å apart, two up and two down.", "This is the lowest state found from 27 collinear starts. The list's distances and energies, per Fe, are from rougher runs with fewer k-points, on one structure close to the final one. With the two compared states relaxed and with the full k-points, this state lies 41 meV per Fe below parallel spins. The list leaves out further states, from +8.1 up.", "In its magnetic order, a distortion strains the crystal by up to 2.3%, which is averaged out in the structure that is given."]}}